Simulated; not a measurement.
{"film": "amorphous InGaZnO₄", "defect": "an oxygen vacancy", "method": "Plane-wave PAW DFT in VASP 6.6.1, with the potentials In_d, Ga_d_GW, Zn, O and H, at 450 eV, in a periodic amorphous cell of about 72 metal atoms, made self-consistent at the one k-point (¼, ¼, ¼). Each run begins with a rough one in PBEsol, which in a charged cell gives a BRMIX warning, as it starts from neutral atoms. Every run is a single point at a structure that r²SCAN relaxed in our DFT code, in a cell that a learned potential had quenched. A defect's structure is a minimum from a search about one site. It needn't be the lowest there, nor its charge the stable one. The cell has one defect for about 100 O, and a uniform background cancels any charge. Its O are matched to the perfect film's by the least movement, which also names any vacant site, and a distance from the defect is from the nearest of that site and its H. r²SCAN and LAK are meta-GGAs, and HSE06 is a screened hybrid. A shift is a core electron's binding energy, as XPS sees it, less its element's mean in the perfect cell. An initial-state shift has no hole, and is that of the depth of r²SCAN's 1s level, for the metals too. A shift with the hole comes from the cost in total energy of taking an electron from one atom's O 1s, In 3d, Ga 2p or Zn 2p shell and out of the cell, while the valence electrons relax, without spin, and the atoms and the other core electrons are held. That cost less the 1s level's depth is set against its mean over eight O, or two atoms of that metal, drawn at random from the perfect cell, and the difference is added to the initial-state shift. A defect's cell is aligned with the perfect one on the levels of the half of the atoms that lie furthest from the defect. The atoms described are any hydroxyl's O, the nearest metal to any H on metal and, where electrons are trapped, the nearby metal or pair of metals whose spheres gain most s electrons in r²SCAN. Beside an H, those must also match the metals that hold the electrons in our DFT code. If that leaves no O or no metal, the most changed one is added, which is that within 4 Å whose 1s level the defect moves most, up or down. In, Ga and Zn count as bonded to O within 2.65, 2.35 and 2.5 Å, and to H within 2.45, 2.2 and 2.25, and H to O within 1.3.", "film's_making": "The film is modelled by 8 cubic, periodic and stoichiometric cells of 168 atoms, with no surface and no hydrogen of their own. A learned potential cooled each from a melt, at 10 K/ps from 1,900 to 700 K, at no pressure. r²SCAN relaxed the cells to zero pressure, though a cube keeps a shear stress of about 1 GPa, and aged them: it put a vacancy (neutral, and +2) or a proton at each O, or a hydride beside each metal atom, relaxed, undid that and relaxed again, and kept any form that was over 0.04 eV lower with no O–O or metal–metal bond. A wider search can still find lower ones. A sputtered or ALD film isn't made so, and its structure may differ.", "known_errors": "An initial-state shift can have the wrong sign beside a defect: in our first 450 or so defects, r²SCAN's hole added 0.4 to 1.0 eV at a hydroxyl, and took 0.3 to 1.0 eV from a metal with trapped electrons, 0.2 ± 0.1 from a hydride's metal and 0.1 ± 0.2 from an O beside a vacancy. Beside a charged defect that was alone, with no free carriers, the shifts would be roughly 0.2 eV higher for each positive charge and lower for each negative one, which can be 100% of them, and that isn't added. The few drawn atoms leave the zero of the shifts with a hole unsure by about 0.04 eV, or 8% of a shift of 0.5 eV. In five defects' cells, a cutoff of 600 eV or four k-points moved r²SCAN's shifts by at most 0.01 eV, or 2% of their mean size. Between gases, such shifts were within about 5% of those of PySCF with all electrons, though each metal had only two or three gases. No larger cell was tried, and no second code has repeated a film.", "lab_check": "Against hydroxyls' measured O 1s shifts in eight crystalline hydroxides and oxyhydroxides, r²SCAN's were 14% (0.16 eV) off on average, mostly too small, which passes our bar of 25%. LAK's and HSE06's were 12% off. In amorphous InGaZnO₄, ZnGa₂O₄ and ZnAl₂O₄, seven separations of O 1s from a metal's line, less the same in that metal's own oxide, were 92% (0.23 eV) off in r²SCAN, which misses that bar, though the sources themselves scatter by 0.1 to 0.3 eV. The shifts of metal–metal bonds in GaSe and InSe had the right sign and were 33% too small, but are too few for a test. No shift at a vacancy or a hydride was checked.", "series": "XPS shifts: oxygen vacancies in amorphous InGaZnO₄", "cell": {"name": "cell 6, site 161", "atoms_with_no_defect": "In24 Ga24 Zn24 O96", "side_Å": 12.75, "film's_density_g/cm³": 5.84}, "charge": "+2", "metals_about_the_vacant_site_in_the_perfect_film": "In2Ga", "atoms_within_4_Å_of_the_defect_or_described_below,_by_their_numbers_in_this_cell,_xyz_in_Å": "the vacant site: 0.00 0.00 0.00; Ga 28: -2.02 -0.62 -1.09; In 21: 1.99 -1.41 -0.32; O 97: -1.11 0.76 -2.07; In 22: -0.32 2.12 1.28; O 95: -2.15 0.97 0.87; O 140: -2.10 -1.65 0.44; O 126: 1.45 -0.88 -2.19; O 156: 1.77 -1.42 1.82; Ga 33: 0.67 0.59 -2.83; O 94: 0.50 -2.98 -0.18; Zn 56: -0.05 -2.57 1.66; O 78: 1.17 2.10 -1.96; O 135: 0.42 0.90 2.96; Ga 35: -2.34 -0.59 2.07; O 160: -1.43 -2.07 -2.19; O 133: 1.79 2.61 1.13; O 96: -1.02 -1.57 3.00; O 89: 3.61 -0.09 -0.13; O 150: -0.77 3.58 -0.13; In 4: -0.79 3.02 -2.11; Zn 49: 0.45 -2.39 -2.96; Ga 39: 1.88 -0.36 3.47", "atoms": [{"line": "O 1s of atom 97", "is": "the most changed O within 4 Å", "neighbours_(and_how_many_O_each_metal_has)": "Ga at 1.92 Å (4 O), Ga at 1.94 Å (4 O), Zn at 1.99 Å (5 O), In at 2.28 Å (6 O)", "from_the_defect_Å": 2.47, "in_the_perfect_film": "Zn at 1.89 Å (4 O), Ga at 1.92 Å (4 O), Ga at 2.09 Å (6 O), In at 2.18 Å (6 O)", "moved_from_there_Å": 0.26, "initial-state_shift_in_r²SCAN_eV": 0.94, "of_which_the_change_from_the_perfect_film_eV": 0.45, "shift_with_the_hole_eV": {"r²SCAN": 0.95, "LAK": 0.97, "HSE06": 0.99}}, {"line": "In 3d of atom 22", "is": "the most changed metal within 4 Å", "neighbours": "O at 2.09, 2.17, 2.19, 2.20 and 2.20 Å; nearest metal Zn at 2.89 Å", "from_the_defect_Å": 2.5, "in_the_perfect_film": "O at 2.12, 2.12, 2.19, 2.23, 2.36 and 2.43 Å; nearest metal Zn at 3.00 Å", "moved_from_there_Å": 0.39, "initial-state_shift_in_r²SCAN_eV": 0.49, "of_which_the_change_from_the_perfect_film_eV": 0.55, "shift_with_the_hole_eV": {"r²SCAN": 0.43, "LAK": 0.45, "HSE06": 0.47}}], "other_atoms_within_4_Å": {"columns": "the atom (and its neighbours), its distance from the defect in Å, its initial-state shift in r²SCAN, and the change in that from the perfect film, in eV", "rows": ["Ga 28 (4 O, was 6 O) 2.38 0.53 0.37", "In 21 (5 O, was 6 O) 2.46 0.35 0.54", "O 95 (InGa2, was InGa3) 2.52 0.79 0.34", "O 140 (Ga2Zn, was InGa2Zn2) 2.70 0.22 0.32", "O 126 (InGaZn) 2.77 0.21 0.40", "O 156 (InGa2Zn) 2.91 0.73 0.35", "Ga 33 (4 O) 2.97 0.03 0.24", "O 94 (In2Zn, was In2GaZn) 3.02 0.01 0.06", "Zn 56 (4 O, was 5 O) 3.06 -0.11 0.09", "O 78 (InGa2) 3.10 0.14 0.34", "O 135 (In2GaZn) 3.13 -0.07 0.26", "Ga 35 (5 O) 3.18 0.10 0.02", "O 160 (InGaZn2) 3.34 0.13 0.11", "O 133 (In2Zn) 3.36 -0.09 0.26", "O 96 (In2GaZn) 3.54 -0.31 0.05", "O 89 (In3) 3.61 0.25 0.11", "O 150 (In3) 3.67 -0.19 0.36", "In 4 (6 O) 3.77 -0.03 0.27", "Zn 49 (4 O) 3.83 -0.32 0.18", "Ga 39 (5 O) 3.97 0.28 0.17"]}, "initial-state_shifts_in_r²SCAN_of_the_cell's_95_O": {"mean_change_from_the_perfect_film_of_the_13_within_4_Å_eV": 0.26, "greatest_eV": {"here": 0.94, "at_the_same_sites_in_the_perfect_film": 0.78}, "number_over_+0.8_eV": {"here": 2, "at_the_same_sites_in_the_perfect_film": 0}}, "rough_addition_to_the_shifts_beside_the_defect_if_it_were_alone,_with_no_background_or_free_carriers,_as_a_point_charge_in_the_film's_calculated_static_permittivity_eV": 0.4, "mean_seconds_for_one_hole_on_16_vCPUs,_with_the_last_two_starting_from_r²SCAN's_orbitals": {"the start in PBEsol": 246, "r²SCAN": 444, "LAK": 506, "HSE06": 2816}, "run_times": ["r²SCAN ground state, with core levels and field gradients, in VASP, 2 runs (167 to 168 atoms): 497 to 762 s each on 16 vCPUs (Intel Xeon).", "single points with a core hole in r²SCAN, then LAK, then HSE06, in VASP, 2 runs (167 atoms): 3,939 to 4,090 s each on 16 vCPUs (AMD EPYC).", "LAK ground state, with core levels and field gradients, in VASP (167 atoms): 689 s on 16 vCPUs (Intel Xeon).", "HSE06 ground state, with core levels and field gradients, in VASP (167 atoms): 3,109 s on 16 vCPUs (AMD EPYC)."]}